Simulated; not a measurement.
{"formula": "Ba2Cu2HfSe5", "space_group": "C2/m", "property": "refractive index and optical absorption", "method": {"name": "r²SCAN+rVV10 by independent particles, moved to HSE06's gap, without excitons, local fields, phonons or spin–orbit coupling", "program": "dft", "known_error": "In our tests on 54 crystals with direct gaps over 1.2 eV, it missed the refractive index measured below the gap by 3% on average, while Abbe numbers were about a quarter too high, and absorption near the edge was often only half the measured."}, "notes": ["The onsets share the error of HSE06's gap. In our tests on nine compounds of Cu with an early transition metal, HSE06 was usually too wide, by 0.3 eV on average, and in two such oxides of Ag it was within 0.25.", "The remaining notes are on the crystal's structure and ground state.", "r²SCAN+rVV10 puts Cu's and Ag's filled d levels too high, so such a compound's gap is typically 0.6 to 1.1 eV too narrow, and can close."], "caution": "Some of these results are doubtful; see the notes after them.", "structure": {"cell": {"a": 14.04, "b": 4.093, "c": 9.504, "beta": 115.76}, "sites": [["Ba", "4i", 0.1759, 0, 0.7024], ["Cu", "4i", 0.4499, 0, 0.7147], ["Hf", "2a", 0, 0, 0], ["Se", "2d", 0, 0.5, 0.5], ["Se", "4i", 0.1454, 0, 0.2996], ["Se", "4i", 0.3864, 0, 0.0511]], "relaxed_in": "r²SCAN+rVV10", "starting_structure": "a calculated one, made by putting other elements into a structure from the Materials Project or the Crystallography Open Database and relaxing it with the learned potential PET-OMat"}, "values": {"refractive_index_at_long_wavelengths": 2.84, "electronic_permittivity": 8.07, "refractive_index_at_589_nm": 3.09, "refractive_index_at_589_nm_by_polarisation": {"at 12° from a": 2.84, "along b": 3.07, "at 14° from c": 3.34}, "birefringence_at_long_wavelengths": 0.26, "birefringence_at_589_nm": 0.504, "abbe_number": null, "onset_of_direct_absorption_at_1_per_μm_eV": 1.05, "onset_above_band_gap_eV": 0.3, "onset_of_direct_absorption_at_10_per_μm_eV": 2.59, "direct_absorption_at_589_nm_per_μm": 2.4, "efficiency_of_an_ideal_solar_cell_0.5_μm_thick_by_direct_absorption_percent": 18.7}, "ground_state": {"method": "r²SCAN+rVV10", "program": "dft", "energy_above_hull_meV_per_atom": 0, "magnetic_order": "none"}, "notes_on_the_results": {"notes": ["Every transition is moved up by 0.57 eV, which makes the least direct gap 1.01 eV, as in HSE06. The band gap in HSE06 is 0.75 eV, and without phonons nothing is absorbed between the two.", "The transition across r²SCAN+rVV10's least direct gap, at Γ, is weak: its Kane energy 2|p|²/m is 0.07 eV, as a mean over polarisations. The first transition at that point whose mean Kane energy is 1 eV or more lies 1.92 eV higher.", "Some polarisation reaches 1 per μm at 1.03 eV, and at 1.37 eV all of them do, a spread of 0.34 eV. The first polarisation lies along b and the last nearly perpendicular to the bc plane, 90° apart.", "Up to 8 eV, the mean ε₂, smoothed, has 6 peaks, of which the lowest in energy and the most prominent are 1.3 at 1.2 eV, 9.4 at 2.8 eV, 8.5 at 5.6 eV and 8.1 at 7.7 eV.", "Light of 589 nm lies above the direct gap, so the index there is the real part of a complex one, which we haven't tested and which can change fast with the wavelength. The mean index rises by 0.8076 from 656 to 486 nm, for an Abbe number of 2.6, which doesn't count, since the crystal absorbs at or near those wavelengths.", "Sunlight (AM1.5G) offers 57.5 mA/cm² above the band gap of 0.75 eV, of which a film 500 nm thick on a mirror, with no reflection at its front, absorbs 43.5 by direct transitions. With only the radiative loss of a perfect absorber with that gap, a film's efficiency would be 18.7%. That is as uncertain as the absorption near the edge.", "The shift exceeds the gap that it corrects, so the strength of the absorption near the edge is uncertain.", "Spin–orbit coupling, which is left out, narrows the least direct gap by 0.05 eV, and may move the onsets by as much."]}, "run_times": {"this_property": ["HSE06 single point with band energies (10 atoms, 81 k-points, bands at 5 k-points): 46 s on 16 vCPUs (AMD EPYC).", "HSE06 single point (10 atoms, 81 k-points): 3.4 min on 16 vCPUs (AMD EPYC).", "r²SCAN+rVV10 single point with independent-particle optics, 2 runs (10 atoms, 144 k-points): 55 s (1 k-point for the optics, 29 empty bands) and 18 min (61 empty bands) on 4 vCPUs (AMD EPYC).", "Together these used 2.4 vCPU-hours."]}}